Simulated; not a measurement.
{"material": "Si₀.₇₅Ge₀.₂₅/Si₀.₉₆₈₇₅Ge₀.₀₃₁₂₅ on Si₀.₇₅Ge₀.₂₅(110)", "family": "junctions of silicon, germanium and tin", "design": {"substrate": "Si0.75Ge0.25", "face": "110", "first": "Si0.75Ge0.25", "second": "Si0.96875Ge0.03125"}, "junction": "Si₀.₇₅Ge₀.₂₅/Si₀.₉₆₈₇₅Ge₀.₀₃₁₂₅ on Si₀.₇₅Ge₀.₂₅(110)", "substrate": "Si0.75Ge0.25", "face": "110", "method": "VASP. Each layer is strained to the substrate's lattice and relaxed in r²SCAN+rVV10. Its band edges are HSE06's, plus the shift that spin–orbit coupling gives the valence edge in r²SCAN. A superlattice of the two, relaxed in r²SCAN, lines them up. An alloy's conduction edge is the centre of its lowest unfolded valley. Its valence edge comes from the centre of its cell's three top levels, split again by the standard three-band formula, with its parents' calculated splitting under this strain and the cell's own strength of spin–orbit coupling.", "check_against_measurements": {"summary": "Against 19 measured junctions on (001), the barrier for holes missed by 0.10 eV on average, which passed narrowly. Most were measured by only one laboratory each, 17 have pure silicon as one side, and only three differ in tin, by up to 10%. The four barriers for electrons all join silicon to alloys with at most 35% germanium, so those in germanium-rich or tin alloys are unchecked, as are junctions of germanium with its tin alloys, the (110) face and the gaps.", "properties": {"barrier for holes": {"bar": "met", "least_change_taken_as_resolved": "0.2 eV"}, "barrier for electrons": {"bar": "missed, with only four measured junctions against the six needed, though those were 0.05 eV off on average", "least_change_taken_as_resolved": "0.2 eV"}}}, "limits": "The atoms are at rest and the interfaces abrupt. Each layer is taken as coherent and uniform, whether or not it could be grown so. This method's gaps are mostly too small, by up to about 0.3 eV in cubic III–V compounds, 0.5 in cubic II–VI ones and 0.9 in ZnO, so it can close a narrow gap that is really open. Against the centre of the top levels in cells of 256 atoms, in r²SCAN without spin–orbit coupling, an alloy's valence edge was mostly within 0.04 eV, but up to 0.12 too low in alloys of very unlike anions, whose highest, partly localised level lay up to 0.18 above it. The small cell also mixes the valleys, so the conduction edge can lie 0.3 eV above the cell's lowest level, and is then uncertain by about 0.1.", "definition": "A barrier is the step in energy that a carrier meets in passing from the first layer into the second, as the mean of the superlattice's two interfaces. For electrons it is the second layer's conduction edge less the first's, and for holes the first layer's valence edge less the second's.", "barriers_eV": {"HSE06": {"electrons": -0.118, "holes": 0.104}, "HSE06 with spin–orbit coupling": {"electrons": -0.118, "holes": 0.138}}, "alignment_as_calculated": "of type II, with electrons in the second layer and holes in the first, whose edges lie 0.92 eV apart, though its smaller barrier is near enough to zero for the method's error to change the type", "first_layer": {"material": "Si0.75Ge0.25", "cell": "one special quasirandom structure of 32 atoms", "unstrained_a_by_Vegards_law_A": 5.486, "mean_strain_in_plane_percent": 0.0, "strain_along_growth_axis_percent": -0.17, "mean_tensile_stress_in_plane_GPa": 0.2, "mean_bond_lengths_A": {"Ge–Ge": 2.43, "Si–Ge": 2.39, "Si–Si": 2.358}, "band_gap_eV": {"HSE06": 1.074, "HSE06 with spin–orbit coupling": 1.035}, "HSE06_valleys_above_conduction_edge_eV": {"Δ": [0.01, 0.01, 0.0], "X": [0.1, 0.13, 0.08], "L": [0.75, 0.77, 0.78, 0.79], "Γ": [2.07]}, "splitting_of_top_two_valence_bands_from_its_parents_under_this_strain_eV": 0.0, "small_cells_own_highest_level_above_the_valence_edge_eV": 0.007, "structure_before_relaxing": {"cell_A": [[7.758, 0.0, 0.0], [0.0, 10.972, 0.0], [0.0, 0.0, 7.758]], "symbols": ["Si", "Si", "Si", "Ge", "Si", "Si", "Si", "Si", "Ge", "Si", "Si", "Si", "Ge", "Si", "Si", "Si", "Si", "Si", "Si", "Si", "Si", "Ge", "Ge", "Si", "Ge", "Si", "Ge", "Si", "Si", "Ge", "Si", "Si"], "positions_A": [[0.0, 0.0, 0.97], [0.0, 1.372, 2.909], [1.94, 2.743, 2.909], [1.94, 4.114, 0.97], [0.0, 0.0, 4.849], [0.0, 1.372, 6.789], [1.94, 2.743, 6.789], [1.94, 4.114, 4.849], [0.0, 5.486, 0.97], [0.0, 6.858, 2.909], [1.94, 8.229, 2.909], [1.94, 9.6, 0.97], [0.0, 5.486, 4.849], [0.0, 6.858, 6.789], [1.94, 8.229, 6.789], [1.94, 9.6, 4.849], [3.879, 0.0, 0.97], [3.879, 1.372, 2.909], [5.819, 2.743, 2.909], [5.819, 4.114, 0.97], [3.879, 0.0, 4.849], [3.879, 1.372, 6.789], [5.819, 2.743, 6.789], [5.819, 4.114, 4.849], [3.879, 5.486, 0.97], [3.879, 6.858, 2.909], [5.819, 8.229, 2.909], [5.819, 9.6, 0.97], [3.879, 5.486, 4.849], [3.879, 6.858, 6.789], [5.819, 8.229, 6.789], [5.819, 9.6, 4.849]]}, "structure_after_relaxing": {"cell_A": [[7.758, 0.0, 0.0], [0.0, 10.972, 0.0], [0.0, 0.0, 7.745]], "symbols": ["Si", "Si", "Si", "Ge", "Si", "Si", "Si", "Si", "Ge", "Si", "Si", "Si", "Ge", "Si", "Si", "Si", "Si", "Si", "Si", "Si", "Si", "Ge", "Ge", "Si", "Ge", "Si", "Ge", "Si", "Si", "Ge", "Si", "Si"], "positions_A": [[0.008, 0.005, 0.972], [-0.003, 1.362, 2.912], [1.939, 2.7, 2.932], [1.931, 4.067, 0.971], [0.004, -0.0, 4.837], [0.023, 1.349, 6.769], [1.919, 2.726, 6.748], [1.955, 4.09, 4.836], [-0.018, 5.514, 0.972], [0.024, 6.888, 2.909], [1.939, 8.237, 2.909], [1.937, 9.601, 0.978], [0.006, 5.492, 4.837], [-0.003, 6.904, 6.773], [1.92, 8.263, 6.774], [1.933, 9.606, 4.831], [3.873, -0.021, 0.992], [3.883, 1.355, 2.908], [5.82, 2.723, 2.909], [5.826, 4.097, 0.999], [3.877, -0.026, 4.817], [3.854, 1.341, 6.773], [5.84, 2.75, 6.773], [5.802, 4.117, 4.809], [3.896, 5.484, 0.994], [3.855, 6.866, 2.932], [5.819, 8.243, 2.913], [5.823, 9.627, 0.952], [3.872, 5.464, 4.817], [3.882, 6.883, 6.748], [5.839, 8.27, 6.771], [5.826, 9.631, 4.858]]}}, "second_layer": {"material": "Si0.96875Ge0.03125", "cell": "one special quasirandom structure of 32 atoms", "unstrained_a_by_Vegards_law_A": 5.439, "mean_strain_in_plane_percent": 0.86, "strain_along_growth_axis_percent": -0.43, "mean_tensile_stress_in_plane_GPa": 2.0, "mean_bond_lengths_A": {"Si–Ge": 2.396, "Si–Si": 2.363}, "band_gap_eV": {"HSE06": 1.061, "HSE06 with spin–orbit coupling": 1.056}, "HSE06_valleys_above_conduction_edge_eV": {"Δ": [0.0, 0.0, 0.04], "X": [0.13, 0.13, 0.11], "L": [0.92, 0.92, 1.06, 1.06], "Γ": [2.07]}, "splitting_of_top_two_valence_bands_from_its_parents_under_this_strain_eV": 0.095, "small_cells_own_highest_level_above_the_valence_edge_eV": 0.004, "structure_before_relaxing": {"cell_A": [[7.758, 0.0, 0.0], [0.0, 10.972, 0.0], [0.0, 0.0, 7.652]], "symbols": ["Si", "Si", "Si", "Si", "Si", "Si", "Si", "Si", "Si", "Si", "Si", "Si", "Si", "Si", "Si", "Si", "Si", "Si", "Si", "Si", "Si", "Si", "Si", "Si", "Si", "Si", "Si", "Si", "Si", "Ge", "Si", "Si"], "positions_A": [[0.0, 0.0, 0.957], [0.0, 1.372, 2.87], [1.94, 2.743, 2.87], [1.94, 4.114, 0.957], [0.0, 0.0, 4.783], [0.0, 1.372, 6.696], [1.94, 2.743, 6.696], [1.94, 4.114, 4.783], [0.0, 5.486, 0.957], [0.0, 6.858, 2.87], [1.94, 8.229, 2.87], [1.94, 9.6, 0.957], [0.0, 5.486, 4.783], [0.0, 6.858, 6.696], [1.94, 8.229, 6.696], [1.94, 9.6, 4.783], [3.879, 0.0, 0.957], [3.879, 1.372, 2.87], [5.819, 2.743, 2.87], [5.819, 4.114, 0.957], [3.879, 0.0, 4.783], [3.879, 1.372, 6.696], [5.819, 2.743, 6.696], [5.819, 4.114, 4.783], [3.879, 5.486, 0.957], [3.879, 6.858, 2.87], [5.819, 8.229, 2.87], [5.819, 9.6, 0.957], [3.879, 5.486, 4.783], [3.879, 6.858, 6.696], [5.819, 8.229, 6.696], [5.819, 9.6, 4.783]]}, "structure_after_relaxing": {"cell_A": [[7.758, 0.0, 0.0], [0.0, 10.972, 0.0], [0.0, 0.0, 7.659]], "symbols": ["Si", "Si", "Si", "Si", "Si", "Si", "Si", "Si", "Si", "Si", "Si", "Si", "Si", "Si", "Si", "Si", "Si", "Si", "Si", "Si", "Si", "Si", "Si", "Si", "Si", "Si", "Si", "Si", "Si", "Ge", "Si", "Si"], "positions_A": [[-0.0, 0.001, 0.961], [-0.0, 1.377, 2.872], [1.936, 2.734, 2.872], [1.937, 4.114, 0.961], [0.0, 0.001, 4.783], [-0.0, 1.376, 6.702], [1.94, 2.739, 6.702], [1.937, 4.114, 4.783], [-0.0, 5.482, 0.958], [0.0, 6.862, 2.872], [1.939, 8.223, 2.872], [1.936, 9.609, 0.961], [-0.0, 5.482, 4.786], [0.0, 6.863, 6.702], [1.915, 8.244, 6.702], [1.936, 9.609, 4.783], [3.879, -0.005, 0.957], [3.879, 1.375, 2.872], [5.822, 2.734, 2.872], [5.822, 4.114, 0.961], [3.879, -0.005, 4.787], [3.879, 1.376, 6.702], [5.818, 2.739, 6.702], [5.822, 4.114, 4.783], [3.879, 5.463, 0.98], [3.879, 6.86, 2.872], [5.819, 8.223, 2.872], [5.823, 9.609, 0.961], [3.879, 5.463, 4.764], [3.879, 6.864, 6.702], [5.843, 8.244, 6.702], [5.823, 9.609, 4.783]]}}, "superlattice_before_relaxing": {"cell_A": [[7.758, 0.0, 0.0], [0.0, 10.972, 0.0], [0.0, 0.0, 30.809]], "symbols": ["Si", "Si", "Si", "Ge", "Si", "Si", "Si", "Si", "Ge", "Si", "Si", "Si", "Ge", "Si", "Si", "Si", "Si", "Si", "Si", "Si", "Si", "Ge", "Ge", "Si", "Ge", "Si", "Ge", "Si", "Si", "Ge", "Si", "Si", "Si", "Si", "Si", "Ge", "Si", "Si", "Si", "Si", "Ge", "Si", "Si", "Si", "Ge", "Si", "Si", "Si", "Si", "Si", "Si", "Si", "Si", "Ge", "Ge", "Si", "Ge", "Si", "Ge", "Si", "Si", "Ge", "Si", "Si", "Si", "Si", "Si", "Si", "Si", "Si", "Si", "Si", "Si", "Si", "Si", "Si", "Si", "Si", "Si", "Si", "Si", "Si", "Si", "Si", "Si", "Si", "Si", "Si", "Si", "Si", "Si", "Si", "Si", "Ge", "Si", "Si", "Si", "Si", "Si", "Si", "Si", "Si", "Si", "Si", "Si", "Si", "Si", "Si", "Si", "Si", "Si", "Si", "Si", "Si", "Si", "Si", "Si", "Si", "Si", "Si", "Si", "Si", "Si", "Si", "Si", "Ge", "Si", "Si"], "positions_A": [[0.008, 0.005, 0.972], [7.756, 1.362, 2.912], [1.939, 2.7, 2.932], [1.931, 4.067, 0.971], [0.004, 10.972, 4.837], [0.023, 1.349, 6.769], [1.919, 2.726, 6.748], [1.955, 4.09, 4.836], [7.74, 5.514, 0.972], [0.024, 6.888, 2.909], [1.939, 8.237, 2.909], [1.937, 9.601, 0.978], [0.006, 5.492, 4.837], [7.755, 6.904, 6.773], [1.92, 8.263, 6.774], [1.933, 9.606, 4.831], [3.873, 10.951, 0.992], [3.883, 1.355, 2.908], [5.82, 2.723, 2.909], [5.826, 4.097, 0.999], [3.877, 10.946, 4.817], [3.854, 1.341, 6.773], [5.84, 2.75, 6.773], [5.802, 4.117, 4.809], [3.896, 5.484, 0.994], [3.855, 6.866, 2.932], [5.819, 8.243, 2.913], [5.823, 9.627, 0.952], [3.872, 5.464, 4.817], [3.882, 6.883, 6.748], [5.839, 8.27, 6.771], [5.826, 9.631, 4.858], [0.008, 0.005, 8.717], [7.756, 1.362, 10.657], [1.939, 2.7, 10.677], [1.931, 4.067, 8.716], [0.004, 10.972, 12.582], [0.023, 1.349, 14.514], [1.919, 2.726, 14.493], [1.955, 4.09, 12.581], [7.74, 5.514, 8.717], [0.024, 6.888, 10.654], [1.939, 8.237, 10.654], [1.937, 9.601, 8.724], [0.006, 5.492, 12.582], [7.755, 6.904, 14.518], [1.92, 8.263, 14.52], [1.933, 9.606, 12.577], [3.873, 10.951, 8.737], [3.883, 1.355, 10.653], [5.82, 2.723, 10.654], [5.826, 4.097, 8.745], [3.877, 10.946, 12.563], [3.854, 1.341, 14.519], [5.84, 2.75, 14.518], [5.802, 4.117, 12.554], [3.896, 5.484, 8.739], [3.855, 6.866, 10.678], [5.819, 8.243, 10.658], [5.823, 9.627, 8.698], [3.872, 5.464, 12.562], [3.882, 6.883, 14.493], [5.839, 8.27, 14.516], [5.826, 9.631, 12.604], [0.0, 0.001, 16.452], [0.0, 1.377, 18.363], [1.936, 2.734, 18.363], [1.937, 4.114, 16.451], [0.0, 0.001, 20.273], [0.0, 1.376, 22.192], [1.94, 2.739, 22.192], [1.937, 4.114, 20.274], [0.0, 5.482, 16.449], [0.0, 6.862, 18.363], [1.939, 8.223, 18.363], [1.936, 9.609, 16.452], [0.0, 5.482, 20.277], [0.0, 6.863, 22.192], [1.915, 8.244, 22.192], [1.936, 9.609, 20.274], [3.879, 10.967, 16.448], [3.879, 1.375, 18.363], [5.822, 2.734, 18.363], [5.822, 4.114, 16.451], [3.879, 10.967, 20.278], [3.879, 1.376, 22.192], [5.818, 2.739, 22.192], [5.822, 4.114, 20.274], [3.879, 5.463, 16.471], [3.879, 6.86, 18.363], [5.819, 8.223, 18.363], [5.823, 9.609, 16.452], [3.879, 5.463, 20.255], [3.879, 6.864, 22.192], [5.843, 8.244, 22.192], [5.823, 9.609, 20.274], [0.0, 0.001, 24.111], [0.0, 1.377, 26.022], [1.936, 2.734, 26.022], [1.937, 4.114, 24.11], [0.0, 0.001, 27.932], [0.0, 1.376, 29.851], [1.94, 2.739, 29.851], [1.937, 4.114, 27.933], [0.0, 5.482, 24.107], [0.0, 6.862, 26.022], [1.939, 8.223, 26.022], [1.936, 9.609, 24.111], [0.0, 5.482, 27.936], [0.0, 6.863, 29.851], [1.915, 8.244, 29.851], [1.936, 9.609, 27.933], [3.879, 10.967, 24.107], [3.879, 1.375, 26.022], [5.822, 2.734, 26.022], [5.822, 4.114, 24.11], [3.879, 10.967, 27.937], [3.879, 1.376, 29.851], [5.818, 2.739, 29.851], [5.822, 4.114, 27.933], [3.879, 5.463, 24.13], [3.879, 6.86, 26.022], [5.819, 8.223, 26.022], [5.823, 9.609, 24.111], [3.879, 5.463, 27.914], [3.879, 6.864, 29.851], [5.843, 8.244, 29.851], [5.823, 9.609, 27.933]]}, "superlattice_after_relaxing": {"cell_A": [[7.758, 0.0, 0.0], [0.0, 10.972, 0.0], [0.0, 0.0, 30.809]], "symbols": ["Si", "Si", "Si", "Ge", "Si", "Si", "Si", "Si", "Ge", "Si", "Si", "Si", "Ge", "Si", "Si", "Si", "Si", "Si", "Si", "Si", "Si", "Ge", "Ge", "Si", "Ge", "Si", "Ge", "Si", "Si", "Ge", "Si", "Si", "Si", "Si", "Si", "Ge", "Si", "Si", "Si", "Si", "Ge", "Si", "Si", "Si", "Ge", "Si", "Si", "Si", "Si", "Si", "Si", "Si", "Si", "Ge", "Ge", "Si", "Ge", "Si", "Ge", "Si", "Si", "Ge", "Si", "Si", "Si", "Si", "Si", "Si", "Si", "Si", "Si", "Si", "Si", "Si", "Si", "Si", "Si", "Si", "Si", "Si", "Si", "Si", "Si", "Si", "Si", "Si", "Si", "Si", "Si", "Si", "Si", "Si", "Si", "Ge", "Si", "Si", "Si", "Si", "Si", "Si", "Si", "Si", "Si", "Si", "Si", "Si", "Si", "Si", "Si", "Si", "Si", "Si", "Si", "Si", "Si", "Si", "Si", "Si", "Si", "Si", "Si", "Si", "Si", "Si", "Si", "Ge", "Si", "Si"], "positions_A": [[0.004, 0.01, 0.982], [7.755, 1.359, 2.923], [1.94, 2.695, 2.941], [1.936, 4.053, 0.976], [0.004, 10.967, 4.842], [0.024, 1.345, 6.772], [1.918, 2.725, 6.752], [1.956, 4.089, 4.84], [7.736, 5.494, 0.96], [0.023, 6.884, 2.894], [1.941, 8.238, 2.902], [1.938, 9.614, 0.978], [0.007, 5.495, 4.832], [7.755, 6.902, 6.774], [1.919, 8.26, 6.776], [1.932, 9.598, 4.832], [3.876, 10.977, 0.962], [3.883, 1.35, 2.906], [5.819, 2.718, 2.91], [5.823, 4.064, 0.98], [3.876, 10.939, 4.813], [3.853, 1.338, 6.77], [5.841, 2.749, 6.77], [5.802, 4.118, 4.805], [3.902, 5.473, 1.0], [3.856, 6.862, 2.934], [5.817, 8.244, 2.909], [5.821, 9.634, 0.95], [3.871, 5.465, 4.821], [3.883, 6.881, 6.754], [5.84, 8.268, 6.775], [5.827, 9.627, 4.86], [0.008, 0.003, 8.719], [7.755, 1.355, 10.659], [1.939, 2.692, 10.685], [1.931, 4.063, 8.725], [0.006, 10.975, 12.59], [0.027, 1.362, 14.516], [1.919, 2.759, 14.529], [1.956, 4.084, 12.586], [7.739, 5.513, 8.724], [0.024, 6.89, 10.664], [1.939, 8.24, 10.655], [1.936, 9.599, 8.723], [0.007, 5.488, 12.589], [7.759, 6.88, 14.546], [1.92, 8.25, 14.516], [1.932, 9.602, 12.581], [3.873, 10.948, 8.736], [3.883, 1.347, 10.656], [5.82, 2.716, 10.652], [5.826, 4.092, 8.746], [3.874, 10.948, 12.573], [3.85, 1.351, 14.529], [5.839, 2.76, 14.517], [5.801, 4.114, 12.547], [3.898, 5.484, 8.748], [3.854, 6.869, 10.686], [5.819, 8.249, 10.668], [5.823, 9.626, 8.701], [3.87, 5.461, 12.564], [3.879, 6.857, 14.514], [5.839, 8.249, 14.528], [5.827, 9.629, 12.623], [0.004, -0.003, 16.442], [0.0, 1.378, 18.352], [1.935, 2.736, 18.355], [1.932, 4.125, 16.449], [-0.0, 0.006, 20.268], [0.0, 1.378, 22.19], [1.94, 2.739, 22.188], [1.937, 4.113, 20.269], [0.003, 5.502, 16.46], [0.001, 6.866, 18.377], [1.937, 8.224, 18.369], [1.934, 9.597, 16.452], [-0.0, 5.48, 20.28], [0.0, 6.865, 22.189], [1.915, 8.249, 22.19], [1.936, 9.617, 20.273], [3.876, 10.941, 16.478], [3.879, 1.378, 18.365], [5.823, 2.737, 18.361], [5.825, 4.144, 16.472], [3.88, 10.974, 20.281], [3.879, 1.378, 22.196], [5.818, 2.739, 22.195], [5.822, 4.112, 20.276], [3.875, 5.473, 16.466], [3.878, 6.865, 18.361], [5.822, 8.224, 18.366], [5.825, 9.604, 16.453], [3.88, 5.462, 20.249], [3.879, 6.866, 22.185], [5.844, 8.249, 22.188], [5.822, 9.616, 20.271], [0.0, 0.004, 24.11], [0.001, 1.383, 26.02], [1.937, 2.741, 26.015], [1.936, 4.116, 24.102], [-0.002, -0.002, 27.925], [-0.002, 1.361, 29.849], [1.939, 2.705, 29.815], [1.936, 4.118, 27.928], [0.0, 5.484, 24.101], [0.001, 6.86, 26.013], [1.939, 8.222, 26.021], [1.936, 9.612, 24.111], [-0.001, 5.486, 27.928], [-0.004, 6.888, 29.822], [1.914, 8.26, 29.855], [1.936, 9.614, 27.929], [3.879, 10.97, 24.108], [3.879, 1.381, 26.02], [5.822, 2.739, 26.024], [5.822, 4.117, 24.11], [3.882, 10.965, 27.926], [3.882, 1.364, 29.841], [5.819, 2.728, 29.851], [5.823, 4.116, 27.939], [3.879, 5.464, 24.123], [3.879, 6.858, 26.015], [5.819, 8.22, 26.012], [5.823, 9.612, 24.107], [3.88, 5.465, 27.911], [3.883, 6.89, 29.83], [5.845, 8.268, 29.839], [5.823, 9.613, 27.914]]}, "run_times": ["r²SCAN+rVV10 relaxation of a strained layer in VASP, 2 runs (32 atoms): 968 to 1,126 s each on 16 vCPUs (AMD EPYC, Intel Xeon).", "r²SCAN and HSE06 levels of a strained layer in VASP, 2 runs (32 atoms): 496 to 722 s each on 16 vCPUs (AMD EPYC).", "r²SCAN levels of a strained layer, without and with spin–orbit coupling, in VASP, 2 runs (32 atoms): 215 to 534 s each on 16 vCPUs (AMD EPYC, Intel Xeon).", "r²SCAN relaxation of the superlattice in VASP (128 atoms): 1,239 s on 60 vCPUs (AMD EPYC)."]}